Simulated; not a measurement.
{"formula": "Mn3VO8", "space_group": "Cmc2_1", "property": "orbital make-up of the electronic states", "method": {"name": "r²SCAN+U (U = 1.7 eV on Mn and 1 eV on V), with Löwdin's projections of the states", "program": "our DFT code", "known_error": "In our tests on eleven compounds of Cr to Ni, VASP's U, which acts on other orbitals than our DFT code's, gave the d states 1 to 9 points more of the valence edge, in one made the lowest empty state another band's, and moved the d states' centre up by up to 0.4 eV and the anion's p down by up to 0.6 in the five where those were compared, while another choice of orbitals often changes a share by 10 to 60% of itself."}, "notes": ["Our DFT code projects the states on free atoms' orbitals, made orthogonal by Löwdin's method, and our own script averages over energy, so counts and shares are approximate.", "A shell's centre is the mean energy of the middle 80% of its filled states, over all its element's atoms, and its marks are the means around their 10% and 90% points. Its count includes its share of the bonds, so a formally empty shell has one too.", "What a shell has below the lowest energy that is counted, as in the 2s bands of N, O and F, is left out, so its count can be short.", "Energies are from the valence-band top, and states are counted down to −12 eV. A shell may have gaps between its marks, so its centre is a mean and needn't be a level. Weight in a distant band can pull a mark far out, and the centre too.", "The U lowers the filled states of the shell that it acts on and raises the empty ones, so these figures depend on its size.", "The shares of the highest filled and the lowest empty state are means over any states that are degenerate with them. Those within 0.3 eV can differ, since a flatter band nearby can outweigh that state.", "The rest of the states lies in shells that aren't named, such as most elements' outer s, or in no orbital, as between the atoms. Most metals' empty p shells aren't projected on, so their neighbours' counts and shares take in part of that weight.", "The remaining notes are on the crystal's structure and ground state.", "In our tests on oxides, the gap in r²SCAN with a U missed measured ones by 0.5 eV on average, and was about as often too wide as too narrow.", "r²SCAN+U can choose the wrong magnetic order, or give one to a crystal that really has none.", "With a U, an order of the d orbitals can distort a crystal far more than it really does."], "caution": "The crystal's structure or ground state is in some doubt; see the notes after the results.", "structure": {"cell": {"a": 5.672, "b": 9.836, "c": 8.81}, "sites": [["Mn", "4a", 0, 0.1667, 0], ["Mn", "8b", 0.2478, 0.4148, 0.0019], ["V", "4a", 0, 0.3347, 0.7199], ["O", "4a", 0, 0.0015, 0.3967], ["O", "4a", 0, 0.169, 0.6137], ["O", "4a", 0, 0.3316, 0.1114], ["O", "4a", 0, 0.4789, 0.8781], ["O", "8b", 0.2192, 0.26, 0.8765], ["O", "8b", 0.2481, 0.4169, 0.6141]], "relaxed_in": "r²SCAN+U (U = 1.7 eV on Mn and 1 eV on V)", "starting_structure": "a calculated one from the Materials Project"}, "values": {"filled_shells": {"Mn 3d": {"electrons_per_atom": 4.8, "centre_eV": -4.84, "lower_mark_eV": -6.9, "upper_mark_eV": -2.2}, "V 3d": {"electrons_per_atom": 2.9, "centre_eV": -3.54, "lower_mark_eV": -6.3, "upper_mark_eV": -0.1}, "O 2p": {"electrons_per_atom": 4.9, "centre_eV": -3.9, "lower_mark_eV": -6.3, "upper_mark_eV": -1.7}}, "shares_within_0.3_eV_of_the_valence_band_top_percent": {"V 3d": 55, "O 2p": 33, "Mn 3d": 9, "the rest": 3}, "shares_within_0.3_eV_of_the_conduction_band_bottom_percent": {"V 3d": 44, "Mn 3d": 28, "O 2p": 25, "the rest": 4}, "shares_of_the_highest_filled_state_percent": {"V 3d": 55, "O 2p": 33, "Mn 3d": 9, "the rest": 3}, "shares_of_the_lowest_empty_state_percent": {"V 3d": 50, "Mn 3d": 28, "O 2p": 20, "the rest": 2}}, "ground_state": {"method": "r²SCAN+U", "program": "our DFT code", "energy_above_hull_meV_per_atom": 75, "magnetic_order": "antiferromagnetic"}, "notes_on_the_results": {"notes": ["The remaining notes are on the crystal's structure and ground state.", "The crystal's structure is within 0.1 Å of space group P6_3mc.", "The crystal's relaxation began in space group P6_3mc with 24 atoms in the primitive cell, and didn't keep that symmetry.", "Learned potentials relaxed some other structures of this formula and put them higher, and DFT didn't calculate them, so one may still be lower.", "The electrons with a U may settle in several states, and this is the lowest that a search found in this cell."]}, "run_times": {"this_property": ["Our DFT code, r²SCAN+U single point with density of states (48 atoms, 60 k-points, 420-point k-mesh for the density of states, spin-polarised): 17 min on 16 vCPUs (AMD EPYC)."]}}